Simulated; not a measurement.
{"series": "Rh(CH2CHCH2)2(CH2CHCH)* → Rh(CH2CHCH2)2* + CH2CHCH*, on the clean faces of conductors", "what_changes": "the face", "about": "These values are gathered from the members' own records, and the series may have further members that aren't given here. A pair of members is compared in the methods that have both. The methods disagree on it if two put it in opposite orders, each by more than any stated margin, and it's otherwise too close to tell if one is within that margin. Signs are counted likewise. A percentage is null where the mean size is within the margin. Agreement between methods doesn't show that they're right.", "quantities": [{"quantity": "the reaction's energy, in eV", "methods_and_checks": ["Plane-wave PAW DFT. rev-vdW-DF2 made the structures and vibrations, from starts that learned potentials proposed, and r²SCAN+rVV10, optB88-vdW and RPBE are single points on those structures. optB88-vdW is close kin to rev-vdW-DF2, so their agreement shows little, and RPBE has no dispersion, so it binds large fragments too weakly. A star marks what is adsorbed. Each fragment is alone in its cell on a clean face, where a film that grows is crowded and rough. Energies are electronic, with no zero-point energy unless they say so. Against 9 binding energies of H, O and small molecules on Ru, Rh and Ir, derived from measurements, the mean absolute error was 0.33 eV (29% of the mean size) in rev-vdW-DF2, 0.49 (43%) in r²SCAN+rVV10, 0.33 (29%) in optB88-vdW and 0.29 (25%) in RPBE. In rev-vdW-DF2, all of them were too strong. RPBE's error is mostly that of NH₃ and two alkanes, which it binds too weakly or not at all. In rev-vdW-DF2, 7 differences between them of over 0.2 eV (0.61 on average) were 25% off, and 100% had the right sign. So rev-vdW-DF2 missed our pass mark (0.2 eV and 25%, with differences under 50% off and 85% right in sign). Trends between faces are barely tested. No measured case had a halogen, a precursor or a large ligand, or was on Mo or a compound. In all 26 whole reactions that were checked against tabulated enthalpies (of metal halides, carbonyls and RuO₄), all four methods put the way from the gaseous precursor to the film too far uphill, by a mean 1.6 to 1.9 eV a molecule (47% to 57% of the mean size). Their spread doesn't show this error, and how it's shared among the steps is unknown."], "members": [{"member": "MnP-type RhSi(011)", "rev-vdW-DF2": -0.74, "r²SCAN+rVV10": -0.81, "optB88-vdW": -0.73, "RPBE": -1.0}, {"member": "Rh(100)", "note": "Rh(CH2CHCH2)2(CH2CHCH)* is 0.24 eV higher in rev-vdW-DF2 in the lowest pose found with no bond past the usual limit.", "rev-vdW-DF2": -0.37, "r²SCAN+rVV10": -0.47, "optB88-vdW": -0.29, "RPBE": -0.46}, {"member": "Rh(111)", "rev-vdW-DF2": -0.1, "r²SCAN+rVV10": -0.18, "optB88-vdW": -0.08, "RPBE": -0.31}, {"member": "Rh(211)", "rev-vdW-DF2": -0.47, "r²SCAN+rVV10": -0.55, "optB88-vdW": -0.53, "RPBE": -0.57}, {"member": "RhAl(110)", "rev-vdW-DF2": -0.23, "r²SCAN+rVV10": -0.38, "optB88-vdW": -0.2, "RPBE": -0.38}], "agreement": {"margin": 0.05, "all methods but RPBE": {"on_each_member's_sign": {"agree": 5, "disagree": 0}, "on_each_pair's_order": {"agree": 10, "disagree": 0}}, "all methods": {"on_each_member's_sign": {"agree": 5, "disagree": 0}, "on_each_pair's_order": {"agree": 10, "disagree": 0}}, "r²SCAN+rVV10 against rev-vdW-DF2": {"on_each_member's_sign": {"agree": 5, "disagree": 0}, "on_each_pair's_order": {"agree": 10, "disagree": 0}, "mean_difference": -0.096, "mean_absolute_difference_as_percent_of_the_mean_size": 25.1, "mean_absolute_difference_in_changes_between_members_as_percent_of_their_mean_size": 11.8}, "optB88-vdW against rev-vdW-DF2": {"on_each_member's_sign": {"agree": 5, "disagree": 0}, "on_each_pair's_order": {"agree": 10, "disagree": 0}, "mean_difference": 0.016, "mean_absolute_difference_as_percent_of_the_mean_size": 10.5, "mean_absolute_difference_in_changes_between_members_as_percent_of_their_mean_size": 19.7}, "RPBE against rev-vdW-DF2": {"on_each_member's_sign": {"agree": 5, "disagree": 0}, "on_each_pair's_order": {"agree": 10, "disagree": 0}, "mean_difference": -0.162, "mean_absolute_difference_as_percent_of_the_mean_size": 42.4, "mean_absolute_difference_in_changes_between_members_as_percent_of_their_mean_size": 29.6}}}, {"quantity": "the barrier, as the rise from the reactants to the highest of them, the top and the products, in eV", "methods_and_checks": ["Plane-wave PAW DFT. rev-vdW-DF2 made the structures and vibrations, from starts that learned potentials proposed, and r²SCAN+rVV10, optB88-vdW and RPBE are single points on those structures. optB88-vdW is close kin to rev-vdW-DF2, so their agreement shows little, and RPBE has no dispersion, so it binds large fragments too weakly. A star marks what is adsorbed. Each fragment is alone in its cell on a clean face, where a film that grows is crowded and rough. Energies are electronic, with no zero-point energy unless they say so. Against 15 barriers of small molecules on Ru, Rh, Ir and NiAl, derived from measurements (three are those of functionals that match molecular beams, one of them RPBE), the mean absolute error was 0.41 eV (46% of the mean size) in rev-vdW-DF2, 0.50 (55%) in r²SCAN+rVV10, 0.35 (39%) in optB88-vdW and 0.16 (18%) in RPBE. On average rev-vdW-DF2 put the 7 from the gas 0.56 eV (77%) too low, the 5 splittings on the surface 0.29 eV (31%) too low and the 3 recombinations 0.28 eV (22%) too high. In rev-vdW-DF2, 29 differences between them of over 0.2 eV (0.87 on average) were 58% off, and 86% had the right sign. So rev-vdW-DF2 missed our pass mark (0.2 eV and 25%, with differences under 50% off and 85% right in sign). RPBE met it. Trends between faces are barely tested. No measured case had a halogen, a precursor or a large ligand, or was on Mo or a silicide. In all 26 whole reactions that were checked against tabulated enthalpies (of metal halides, carbonyls and RuO₄), all four methods put the way from the gaseous precursor to the film too far uphill, by a mean 1.6 to 1.9 eV a molecule (47% to 57% of the mean size). Their spread doesn't show this error, and how it's shared among the steps is unknown."], "members": [{"member": "MnP-type RhSi(011)", "note": "On a rigid slab the saddle has no imaginary mode, so its lowest one is left out of the rates. ", "rev-vdW-DF2": 0.73, "r²SCAN+rVV10": 0.72, "optB88-vdW": 0.68, "RPBE": 0.43}, {"member": "Rh(100)", "note": "Rh(CH2CHCH2)2(CH2CHCH)* is 0.24 eV higher in rev-vdW-DF2 in the lowest pose found with no bond past the usual limit. ", "rev-vdW-DF2": 0.18, "r²SCAN+rVV10": 0.18, "optB88-vdW": 0.17, "RPBE": 0.16}, {"member": "Rh(111)", "note": "On a rigid slab the saddle has no imaginary mode, so its lowest one is left out of the rates.", "rev-vdW-DF2": 0.16, "r²SCAN+rVV10": 0.15, "optB88-vdW": 0.17, "RPBE": 0.14}, {"member": "Rh(211)", "note": "The saddle's mode hardly changes the reacting Rh–C distance, so it's mainly another motion, such as a turn, a slide or an approach to the slab.", "rev-vdW-DF2": 0.18, "r²SCAN+rVV10": 0.17, "optB88-vdW": 0.15, "RPBE": 0.09}, {"member": "RhAl(110)", "rev-vdW-DF2": 0.5, "r²SCAN+rVV10": 0.36, "optB88-vdW": 0.48, "RPBE": 0.4}], "agreement": {"margin": 0.05, "all methods but RPBE": {"on_each_member's_sign": {"agree": 5, "disagree": 0}, "on_each_pair's_order": {"agree": 7, "disagree": 0, "too_close_to_tell": 3}}, "all methods": {"on_each_member's_sign": {"agree": 5, "disagree": 0}, "on_each_pair's_order": {"agree": 6, "disagree": 0, "too_close_to_tell": 4}}, "r²SCAN+rVV10 against rev-vdW-DF2": {"on_each_member's_sign": {"agree": 5, "disagree": 0}, "on_each_pair's_order": {"agree": 7, "disagree": 0, "too_close_to_tell": 3}, "mean_difference": -0.034, "mean_absolute_difference_as_percent_of_the_mean_size": 9.7, "mean_absolute_difference_in_changes_between_members_as_percent_of_their_mean_size": 19.2}, "optB88-vdW against rev-vdW-DF2": {"on_each_member's_sign": {"agree": 5, "disagree": 0}, "on_each_pair's_order": {"agree": 7, "disagree": 0, "too_close_to_tell": 3}, "mean_difference": -0.02, "mean_absolute_difference_as_percent_of_the_mean_size": 6.9, "mean_absolute_difference_in_changes_between_members_as_percent_of_their_mean_size": 9.6}, "RPBE against rev-vdW-DF2": {"on_each_member's_sign": {"agree": 5, "disagree": 0}, "on_each_pair's_order": {"agree": 6, "disagree": 0, "too_close_to_tell": 4}, "mean_difference": -0.106, "mean_absolute_difference_as_percent_of_the_mean_size": 30.3, "mean_absolute_difference_in_changes_between_members_as_percent_of_their_mean_size": 43.8}}}]}